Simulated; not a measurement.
{"formula": "Ti6GaAs2", "space_group": "P-62m", "property": "optical response and colour of a metal", "method": {"name": "r²SCAN", "program": "dft", "known_error": "In our tests on 21 metals, its reflectance near 633 nm missed the measured one by 4 percentage points in the median, but by 19 to 28 in copper, TiN and AuAl₂, and in an earlier test by 38 in VN."}, "notes": ["The spectrum is that of independent particles, without local fields or spin–orbit coupling. The free electrons' damping isn't calculated, but taken as 0.1 eV. The transitions between bands are smeared by 0.1 eV, and their lifetimes, which would smooth peaks and dips, are left out.", "A reflectance is a flat surface's at normal incidence, and the colour is that of its mirror reflection in daylight. They and ε are means over polarisations. The film is free-standing and has that mean ε, and the sunlight is AM1.5G. The sphere is far smaller than the wavelength, and a value for a range is a mean over photon energy. The dip is the lowest clear local minimum from 390 to 750 nm, and its place is only rough.", "The lowest plasmon is taken as the first energy at which ε₁ rises through zero with an ε₂ under 2, or under 5 if that zero is sharp. The strongest peak of energy loss can lie far higher. Over 8 eV ε₁ often grazes zero, so the plasmon can be many eV wide, and another zero could have counted. Its energy hasn't been tested against measurement."], "values": {"unscreened_plasma_energy_of_free_electrons_eV": 2.15, "least_unscreened_plasma_energy_over_polarisations_eV": 1.55, "polarisation_of_plasmon_and_onset": "along c", "lowest_plasmon_eV": 18.45, "interband_onset_eV": null, "reflectance_percent": {"450 nm": 48, "550 nm": 42, "633 nm": 61, "650 nm": 62}, "permittivity_at_633_nm": {"ε1": -7.3, "ε2": 18}, "dip_in_reflectance": {"wavelength_nm": 530, "reflectance_percent": 40}, "interband_ε2": {"0.5 eV": 45, "0.75 eV": 40, "1 eV": 37, "1.25 eV": 39, "1.5 eV": 35, "2 eV": 16, "3 eV": 17, "5 eV": 8.5}, "plasmonic_quality_−ε1/ε2_at_633_nm": 0.4, "colour_CIELAB": {"L*": 74, "a*": 14, "b*": -1, "C*": 14}, "sunlight_absorbed_by_an_opaque_piece_percent": 44, "daylight_through_a_10_nm_film_percent": 33, "width_of_hyperbolic_range_eV": 0.0, "absorption_of_a_small_sphere_in_water_um2_per_um3": {"400 to 700 nm": 15, "700 to 1350 nm": 3.8}, "mean_interband_ε2_from_800_to_2500_nm": 39}, "structure": {"cell": {"a": 6.837, "c": 3.59}, "sites": [["Ti", "3f", 0.4098, 0, 0], ["Ti", "3g", 0.7456, 0, 0.5], ["Ga", "1a", 0, 0, 0], ["As", "2d", "1/3", "2/3", 0.5]], "relaxed_in": "r²SCAN", "starting_structure": "a calculated one from the Open Quantum Materials Database"}, "ground_state": {"method": "r²SCAN", "program": "dft", "energy_above_hull_meV_per_atom": 4, "magnetic_order": "none"}, "notes_on_the_results": {"notes": ["The free electrons' plasma energy is 2.15 eV (1.5 across c and 3.0 along c). The plasmon is given for light polarised along c, where the crystal conducts best. That polarisation's ε₁ first rises through zero at 0.53 eV, but with an ε₂ of 36 that is too damped to count as a plasmon. The lowest zero that is sharp, or has little loss, is the plasmon at 18.45 eV.", "Up to 8 eV, the mean ε₂ of the transitions between bands has local peaks of 18 at 2.9 eV, 13 at 4.2 eV and 10 at 5.7 eV. For light polarised along c, the ε₂ of the transitions between bands is already over 1 at 0.3 eV, the lowest energy that is looked at, so no onset is given. A clear window, in which it stays under 1 just above the plasmon, is looked for only where the plasmon lies under 5 eV.", "Between 0.5 and 5 eV, a small sphere of it in water absorbs with its most prominent peak at 3.68 eV, where its cross-section for each volume is 44 μm² per μm³ and ε is −0.34 + 7.5i for the polarisation that absorbs most. By 5 eV that cross-section has risen further, to 56. The sphere's plasmon needs ε₁ near −3.5 and a small ε₂.", "From 6.67 eV to 7.02 eV, ε₁ is negative for one polarisation and positive for another, and that is the widest of several such stretches. But to count as hyperbolic it has to be larger in size than ε₂ in both, and no such range is 0.05 eV wide. Within that stretch it comes nearest at 6.88 eV, where ε is 0.20 + 7.6i across c and −2.2 + 7.0i along c."]}, "run_times": {"this_property": ["r²SCAN single point with independent-particle optics (9 atoms, 588 k-points, 133 bands, k·p interpolation between the k-points): 98 s on 4 vCPUs (AMD EPYC)."]}}